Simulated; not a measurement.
{"material": "amorphous Hf₀.₆Sc₀.₄O₁.₁N₀.₄₇ on GaN", "family": "amorphous insulators on GaN and silicon carbide", "design": {"channel": "GaN", "host": "Hf", "guest": "Sc", "share": 0.4, "nitrogen": 0.3}, "what": "one cell of amorphous Hf₀.₆Sc₀.₄O₁.₁N₀.₄₇", "formula": "Hf24Sc16N18O45", "method": "Quenched from the melt with the learned potential PET-MAD, which also gave the vibrations, and relaxed with its cell in r²SCAN (our DFT code). The gap with vibrations is from one snapshot, so its difference from the gap at rest is noisy. A gap is at Γ. It passes over one filled level for every 20 anions, and up to as many empty ones that are spread over fewer than ten atoms. The optical permittivity is from r²SCAN in VASP.", "check_against_measurements": {"summary": "Barriers for holes were compared with 18 photoemission values from three groups, mostly of simple oxides on GaN. A change of insulator within one group's values was 0.63 eV off, against 1.03 eV for predicting no change, but among the metal oxides alone it was hardly better than predicting no change. Barriers for electrons failed the same check (1.6 eV off, no better than no change), and oxynitrides, the interface's own dipole and the other properties are unchecked.", "properties": {"barrier for holes": {"bar": "missed, with an error in a change of 0.63 eV, where 0.5 was allowed and predicting no change gives 1.03", "least_change_taken_as_resolved": "0.65 eV"}}, "failed": {"barrier for electrons": "an error in a change of 1.63 eV, against a bar of 0.50 and 1.60 for predicting no change"}}, "known_limit": "Against 12 measured cases on GaN and SiC, ten of this method's conduction edges were within about 0.8 eV, as often high as low. MgO's was about 3 eV too low, and that of an oxide of Al and Ti 1.5 eV too high. So a change in the barrier for electrons between insulators was no better than predicting none.", "caveats": ["By our own rule, a cell is partly crystallised if its cations' strongest Bragg peak is over half a perfect crystal's. Glassy ones have 0.15 to 0.4 of it, and some lie between.", "The hybrid's gaps of these glasses can miss those of real films by about 2 eV either way. Silica's is 9.9 eV against a measured 8.9 (Afanas'ev and Stesmans, 2000), and MgO's barriers on GaN are 2.3 eV for holes and 0.1 for electrons, against a measured 1.2 and 2.8 (Supardan and colleagues, 2019)."], "quench_ps": 13.8, "partly_crystallised": false, "density_g_cm3": 7.65, "optical_permittivity_zz": 5.185, "gap_ev": {"r2scan": 2.994, "hse06": 3.861, "dielectric_dependent_pbe0": 4.143, "dielectric_dependent_pbe0_with_vibrations": 4.05}, "cations": {"Hf": {"anions_around": 6.25, "median_bond_angstrom": 2.129}, "Sc": {"anions_around": 6.0, "median_bond_angstrom": 2.175}}, "largest_force_left_ev_angstrom": 0.048, "structure_from_learned_potential": {"lattice_angstrom": [[10.907, 0.0, 0.0], [0.0, 10.907, 0.0], [0.0, 0.0, 10.907]], "sites_fractional": [["N", 0.1791, 0.8006, 0.2157], ["N", 0.4411, 0.4103, 0.4299], ["O", 0.4254, 0.6959, 0.5062], ["Sc", 0.6168, 0.9555, 0.4201], ["N", 0.767, 0.9268, 0.5566], ["O", 0.9873, 0.0067, 0.9368], ["Hf", 0.8116, 0.7592, 0.4606], ["O", 0.7321, 0.6352, 0.5855], ["O", 0.9008, 0.5934, 0.3967], ["Hf", 0.2919, 0.3501, 0.5363], ["O", 0.8928, 0.4476, 0.6111], ["N", 0.2154, 0.5041, 0.9289], ["Sc", 0.3173, 0.8371, 0.9074], ["Hf", 0.321, 0.752, 0.3552], ["O", 0.681, 0.3153, 0.3642], ["Hf", 0.5242, 0.5443, 0.553], ["O", 0.4186, 0.6362, 0.2382], ["Hf", 0.7178, 0.4229, 0.0316], ["O", 0.9907, 0.0066, 0.1786], ["Hf", 0.5185, 0.4671, 0.2609], ["Hf", 0.0704, 0.8585, 0.0595], ["Sc", 0.109, 0.9697, 0.3226], ["Sc", 0.6039, 0.9785, 0.9756], ["N", 0.5848, 0.1577, 0.6576], ["N", 0.357, 0.181, 0.5511], ["Sc", 0.5956, 0.7049, 0.8963], ["O", 0.7898, 0.0797, 0.3194], ["N", 0.2802, 0.191, 0.061], ["Sc", 0.3653, 0.0323, 0.4302], ["O", 0.3356, 0.9324, 0.7532], ["Hf", 0.8521, 0.1461, 0.9584], ["O", 0.8219, 0.2577, 0.1276], ["Hf", 0.1598, 0.1257, 0.9395], ["O", 0.645, 0.4, 0.6022], ["Sc", 0.952, 0.8783, 0.7961], ["N", 0.4396, 0.8923, 0.2997], ["N", 0.5896, 0.3357, 0.1361], ["Sc", 0.9925, 0.3272, 0.7278], ["Hf", 0.0999, 0.7858, 0.5511], ["O", 0.9105, 0.1789, 0.6575], ["Hf", 0.4438, 0.2742, 0.0255], ["Hf", 0.9358, 0.2149, 0.2758], ["Sc", 0.0502, 0.4747, 0.48], ["Sc", 0.6593, 0.9914, 0.6959], ["O", 0.4979, 0.4012, 0.894], ["Hf", 0.8302, 0.6775, 0.0329], ["N", 0.36, 0.4041, 0.1611], ["O", 0.4965, 0.1551, 0.8785], ["Sc", 0.55, 0.2535, 0.4965], ["Hf", 0.3734, 0.5324, 0.8275], ["Hf", 0.2337, 0.2776, 0.2309], ["Hf", 0.8096, 0.9157, 0.1957], ["O", 0.7374, 0.058, 0.0855], ["O", 0.7577, 0.03, 0.849], ["O", 0.0225, 0.1141, 0.4077], ["O", 0.4988, 0.9431, 0.5678], ["O", 0.3929, 0.4465, 0.663], ["N", 0.9797, 0.8453, 0.423], ["O", 0.1176, 0.8181, 0.8696], ["O", 0.0366, 0.9497, 0.6506], ["N", 0.9923, 0.694, 0.679], ["N", 0.2261, 0.9603, 0.0155], ["N", 0.6954, 0.8199, 0.0561], ["O", 0.0637, 0.2868, 0.1636], ["O", 0.5413, 0.1178, 0.3663], ["O", 0.4559, 0.8798, 0.0413], ["Sc", 0.0409, 0.4398, 0.0271], ["N", 0.9219, 0.7713, 0.1674], ["O", 0.5204, 0.6379, 0.732], ["Sc", 0.4322, 0.7973, 0.6637], ["Sc", 0.5585, 0.7658, 0.1852], ["O", 0.6319, 0.5568, 0.3912], ["O", 0.5113, 0.1077, 0.115], ["O", 0.02, 0.6689, 0.9912], ["O", 0.1315, 0.3978, 0.6301], ["O", 0.9711, 0.4893, 0.837], ["O", 0.421, 0.659, 0.962], ["O", 0.8236, 0.75, 0.8504], ["O", 0.0114, 0.2525, 0.9175], ["O", 0.2386, 0.8927, 0.4685], ["O", 0.277, 0.6859, 0.7506], ["Hf", 0.8404, 0.5919, 0.7331], ["Hf", 0.107, 0.6327, 0.8282], ["O", 0.2439, 0.1744, 0.7915], ["N", 0.7013, 0.8203, 0.3216], ["O", 0.6425, 0.5819, 0.1194], ["N", 0.1567, 0.6437, 0.4366], ["Hf", 0.0467, 0.6718, 0.2796], ["O", 0.5638, 0.8681, 0.8104], ["Hf", 0.7747, 0.4515, 0.4586], ["Hf", 0.3533, 0.0079, 0.1471], ["Sc", 0.6121, 0.2976, 0.7713], ["Hf", 0.3978, 0.1032, 0.7192], ["N", 0.2577, 0.0952, 0.2912], ["O", 0.7533, 0.2928, 0.8912], ["O", 0.9215, 0.3565, 0.3852], ["O", 0.1195, 0.5347, 0.1769], ["Hf", 0.6536, 0.181, 0.2216], ["O", 0.8737, 0.498, 0.0875], ["O", 0.7202, 0.5529, 0.887], ["Sc", 0.289, 0.5645, 0.1037], ["Hf", 0.9223, 0.0403, 0.5435], ["O", 0.1769, 0.3632, 0.3917]]}, "structure_after_r2scan": {"lattice_angstrom": [[11.098, 0.109, -0.083], [0.109, 10.752, 0.074], [-0.083, 0.074, 10.872]], "sites_fractional": [["N", 0.1803, 0.7939, 0.2112], ["N", 0.4451, 0.4129, 0.4372], ["O", 0.4258, 0.6912, 0.5077], ["Sc", 0.6053, 0.9405, 0.4222], ["N", 0.7669, 0.9265, 0.5581], ["O", 0.987, 0.0109, 0.9324], ["Hf", 0.8152, 0.7587, 0.464], ["O", 0.7296, 0.6349, 0.5861], ["O", 0.9019, 0.5934, 0.3957], ["Hf", 0.2966, 0.3542, 0.5382], ["O", 0.8972, 0.447, 0.6105], ["N", 0.2143, 0.4941, 0.9252], ["Sc", 0.3142, 0.8414, 0.9098], ["Hf", 0.3193, 0.7481, 0.3554], ["O", 0.6939, 0.299, 0.3791], ["Hf", 0.5322, 0.5408, 0.5566], ["O", 0.4133, 0.639, 0.2357], ["Hf", 0.7039, 0.4286, 0.032], ["O", 0.9959, 0.0094, 0.1745], ["Hf", 0.51, 0.4711, 0.2627], ["Hf", 0.0735, 0.86, 0.0553], ["Sc", 0.1143, 0.974, 0.3184], ["Sc", 0.6149, 0.966, 0.9802], ["N", 0.5748, 0.154, 0.668], ["N", 0.3542, 0.1807, 0.5512], ["Sc", 0.5782, 0.692, 0.9156], ["O", 0.8069, 0.0805, 0.3257], ["N", 0.2873, 0.1928, 0.0639], ["Sc", 0.3642, 0.0304, 0.4323], ["O", 0.3398, 0.9339, 0.7546], ["Hf", 0.8449, 0.1498, 0.9593], ["O", 0.8186, 0.2594, 0.1273], ["Hf", 0.1535, 0.1373, 0.9513], ["O", 0.6524, 0.3953, 0.6046], ["Sc", 0.9617, 0.8908, 0.7861], ["N", 0.4427, 0.8893, 0.3046], ["N", 0.5913, 0.3374, 0.1515], ["Sc", 0.0005, 0.3231, 0.7249], ["Hf", 0.0979, 0.7878, 0.544], ["O", 0.9119, 0.1821, 0.6455], ["Hf", 0.4453, 0.2821, 0.0357], ["Hf", 0.9395, 0.2174, 0.2703], ["Sc", 0.0517, 0.476, 0.4806], ["Sc", 0.6545, 0.9842, 0.6983], ["O", 0.5119, 0.4253, 0.9182], ["Hf", 0.8397, 0.6829, 0.0178], ["N", 0.3572, 0.4068, 0.1653], ["O", 0.4695, 0.1907, 0.872], ["Sc", 0.5551, 0.2483, 0.5016], ["Hf", 0.3688, 0.5279, 0.8263], ["Hf", 0.2304, 0.2811, 0.2303], ["Hf", 0.8204, 0.9135, 0.2038], ["O", 0.7424, 0.0532, 0.0924], ["O", 0.7502, 0.0327, 0.8533], ["O", 0.0314, 0.117, 0.4026], ["O", 0.5013, 0.9332, 0.571], ["O", 0.414, 0.4195, 0.679], ["N", 0.9766, 0.8461, 0.4101], ["O", 0.1217, 0.8169, 0.8667], ["O", 0.0353, 0.9541, 0.6336], ["N", 0.9921, 0.6929, 0.6663], ["N", 0.2268, 0.9653, 0.0177], ["N", 0.6991, 0.8124, 0.0577], ["O", 0.0656, 0.2797, 0.152], ["O", 0.5466, 0.1123, 0.3696], ["O", 0.4603, 0.8764, 0.0438], ["Sc", 0.0338, 0.446, 0.0231], ["N", 0.9299, 0.7734, 0.155], ["O", 0.5149, 0.6312, 0.737], ["Sc", 0.431, 0.7916, 0.6672], ["Sc", 0.5629, 0.7634, 0.191], ["O", 0.6341, 0.5511, 0.3904], ["O", 0.5185, 0.1089, 0.1113], ["O", 0.031, 0.6586, 0.9893], ["O", 0.1388, 0.4057, 0.6339], ["O", 0.9711, 0.4905, 0.8333], ["O", 0.3976, 0.6629, 0.96], ["O", 0.849, 0.7577, 0.8442], ["O", 0.9985, 0.257, 0.9143], ["O", 0.2378, 0.8922, 0.4651], ["O", 0.2723, 0.6766, 0.7385], ["Hf", 0.8428, 0.5951, 0.7306], ["Hf", 0.1076, 0.6291, 0.82], ["O", 0.2225, 0.1734, 0.7936], ["N", 0.7067, 0.8175, 0.3209], ["O", 0.6137, 0.5839, 0.1099], ["N", 0.158, 0.6416, 0.433], ["Hf", 0.0456, 0.6707, 0.2761], ["O", 0.5667, 0.859, 0.8181], ["Hf", 0.779, 0.445, 0.4589], ["Hf", 0.3602, 0.0121, 0.1445], ["Sc", 0.5935, 0.3063, 0.7729], ["Hf", 0.3849, 0.1116, 0.7255], ["N", 0.2615, 0.095, 0.2894], ["O", 0.7367, 0.2954, 0.8952], ["O", 0.927, 0.3588, 0.3801], ["O", 0.1168, 0.5262, 0.1786], ["Hf", 0.6591, 0.1775, 0.2286], ["O", 0.8638, 0.5016, 0.0804], ["O", 0.7234, 0.5696, 0.8869], ["Sc", 0.2796, 0.5686, 0.1012], ["Hf", 0.9137, 0.0467, 0.5265], ["O", 0.1797, 0.3615, 0.3941]]}, "run_times": ["r²SCAN and HSE06 on the channel's crystal in our DFT code (4 atoms): 11 s on 16 vCPUs (Intel Xeon).", "melt, quench and vibrations of the glass with PET-MAD, 6 runs (103 atoms): 3,506 to 3,638 s each on 4 vCPUs (AMD EPYC).", "r²SCAN relaxation of the glass in our DFT code, 6 runs (103 atoms): 106 to 465 s each on 16 vCPUs (AMD EPYC, Intel Xeon).", "levels of the glass in our DFT code, once with HSE06 and twice with dielectric-dependent PBE0, 6 runs (103 atoms): 338 to 1,127 s each on 16 vCPUs (AMD EPYC, Intel Xeon).", "melt and quench of the insulator on the channel with PET-MAD, 10 runs (291 atoms): 876 to 4,331 s each on 16 vCPUs (AMD EPYC, Intel Xeon).", "r²SCAN relaxation of the stack in our DFT code, 10 runs (381 atoms): 431 to 1,024 s each on 16 vCPUs (AMD EPYC, Intel Xeon)."]}